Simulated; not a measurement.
{"series": "The resistance that guests add to the Σ9 (114)[1-10] symmetric tilt boundary of Rh (fcc)", "what_changes": "the guest", "about": "These values are gathered from the members' own records, and the series may have further members that aren't given here. A pair of members is compared in the methods that have both. The methods disagree on it if two put it in opposite orders, each by more than any stated margin, and it's otherwise too close to tell if one is within that margin. Signs are counted likewise. A percentage is null where the mean size is within the margin. Agreement between methods doesn't show that they're right.", "quantities": [{"quantity": "the added specific resistance at 0.82 guests per nm², in fΩ m²", "methods_and_checks": [{"for": ["Ag", "Al", "B", "C", "Cl", "Cu", "F", "H", "Mg", "Mo", "N", "O", "P", "Ru", "S", "Si", "Sn", "Ta", "Ti", "W", "Zn"], "about": "Landauer transmission from plane-wave DFT, in r²SCAN, PBEsol and LAK (the meta-GGA of Lebeda, Aschebrock and Kümmel), across one flat, ordered boundary that r²SCAN relaxed from potentials' proposals. The resistance leaves out the perfect crystals' ballistic one. We found no usable measurement of what a known amount of an impurity adds to a boundary's resistance. On elemental metals' clean boundaries this method missed its lab check, as in earlier studies, since real polycrystals resisted up to several times as much. The guests are an ordered array, relaxed from the lowest site that a dilute search found."}, {"for": ["Co", "Mn"], "about": "The resistance leaves out the perfect crystals' ballistic one. We found no usable measurement of what a known amount of an impurity adds to a boundary's resistance. On elemental metals' clean boundaries this method missed its lab check, as in earlier studies, since real polycrystals resisted up to several times as much. The guests are an ordered array, relaxed from the lowest site that a dilute search found."}, {"for": ["Ni"], "about": "Landauer transmission from plane-wave DFT, in r²SCAN, PBEsol and LDA, across one flat, ordered boundary that r²SCAN relaxed from potentials' proposals. The resistance leaves out the perfect crystals' ballistic one. We found no usable measurement of what a known amount of an impurity adds to a boundary's resistance. On elemental metals' clean boundaries this method missed its lab check, as in earlier studies, since real polycrystals resisted up to several times as much. The guests are an ordered array, relaxed from the lowest site that a dilute search found."}], "members": [{"member": "Ag", "note": "The clean boundary has 0.41 fΩ m² in r²SCAN. In r²SCAN and PBEsol and LAK this cell or the clean one lacks the second, refined self-consistent run, so their difference is less sure.", "r²SCAN": 0.041, "PBEsol": 0.042, "LAK": 0.042}, {"member": "Al", "note": "The clean boundary has 0.41 fΩ m² in r²SCAN. In r²SCAN and PBEsol and LAK this cell or the clean one lacks the second, refined self-consistent run, so their difference is less sure.", "r²SCAN": 0.009, "PBEsol": 0.01, "LAK": 0.008}, {"member": "B", "note": "The clean boundary has 0.41 fΩ m² in r²SCAN. In r²SCAN and PBEsol and LAK this cell or the clean one lacks the second, refined self-consistent run, so their difference is less sure.", "r²SCAN": 0.02, "PBEsol": 0.02, "LAK": 0.022}, {"member": "C", "note": "The clean boundary has 0.41 fΩ m² in r²SCAN. In r²SCAN and PBEsol and LAK this cell or the clean one lacks the second, refined self-consistent run, so their difference is less sure.", "r²SCAN": 0.023, "PBEsol": 0.023, "LAK": 0.025}, {"member": "Cl", "note": "The clean boundary has 0.41 fΩ m² in r²SCAN. In r²SCAN and PBEsol and LAK this cell or the clean one lacks the second, refined self-consistent run, so their difference is less sure.", "r²SCAN": 0.058, "PBEsol": 0.058, "LAK": 0.058}, {"member": "Co", "r²SCAN": 0.021, "PBEsol": 0.012, "LDA": 0.01}, {"member": "Cu", "note": "The clean boundary has 0.41 fΩ m² in r²SCAN. In r²SCAN and PBEsol and LAK this cell or the clean one lacks the second, refined self-consistent run, so their difference is less sure.", "r²SCAN": 0.023, "PBEsol": 0.023, "LAK": 0.025}, {"member": "F", "note": "The clean boundary has 0.41 fΩ m² in r²SCAN. In r²SCAN and PBEsol and LAK this cell or the clean one lacks the second, refined self-consistent run, so their difference is less sure.", "r²SCAN": 0.009, "PBEsol": 0.008, "LAK": 0.012}, {"member": "H", "note": "The clean boundary has 0.41 fΩ m² in r²SCAN. In r²SCAN and PBEsol and LAK this cell or the clean one lacks the second, refined self-consistent run, so their difference is less sure.", "r²SCAN": 0.005, "PBEsol": 0.005, "LAK": 0.006}, {"member": "Mg", "note": "The clean boundary has 0.41 fΩ m² in r²SCAN. In r²SCAN and PBEsol and LAK this cell or the clean one lacks the second, refined self-consistent run, so their difference is less sure.", "r²SCAN": 0.049, "PBEsol": 0.051, "LAK": 0.047}, {"member": "Mn", "r²SCAN": 0.042, "PBEsol": 0.038, "LDA": 0.036}, {"member": "Mo", "note": "The clean boundary has 0.41 fΩ m² in r²SCAN. In r²SCAN and PBEsol and LAK this cell or the clean one lacks the second, refined self-consistent run, so their difference is less sure.", "r²SCAN": 0.019, "PBEsol": 0.02, "LAK": 0.019}, {"member": "N", "note": "The clean boundary has 0.41 fΩ m² in r²SCAN. In r²SCAN and PBEsol and LAK this cell or the clean one lacks the second, refined self-consistent run, so their difference is less sure.", "r²SCAN": 0.05, "PBEsol": 0.05, "LAK": 0.051}, {"member": "Ni", "note": "The clean boundary has 0.41 fΩ m² in r²SCAN. What a magnetic guest adds has differed up to tenfold between our functionals, and the main one needn't be the best. Outside MoSi2, our only test of such guests is that leaving out the refined run moved six by about 1% of the clean boundary's resistance, or less. The methods' moments on the guest differ by over half. In r²SCAN and PBEsol and LDA this cell or the clean one lacks the second, refined self-consistent run, so their difference is less sure. In PBEsol and LDA: the program warned of lost moment.", "r²SCAN": 0.004, "PBEsol": -0.001, "LDA": 0.0}, {"member": "O", "note": "The clean boundary has 0.41 fΩ m² in r²SCAN. In r²SCAN and PBEsol and LAK this cell or the clean one lacks the second, refined self-consistent run, so their difference is less sure.", "r²SCAN": 0.057, "PBEsol": 0.057, "LAK": 0.058}, {"member": "P", "note": "The clean boundary has 0.41 fΩ m² in r²SCAN. In r²SCAN and PBEsol and LAK this cell or the clean one lacks the second, refined self-consistent run, so their difference is less sure.", "r²SCAN": 0.044, "PBEsol": 0.045, "LAK": 0.045}, {"member": "Ru", "note": "The clean boundary has 0.41 fΩ m² in r²SCAN. In r²SCAN and PBEsol and LAK this cell or the clean one lacks the second, refined self-consistent run, so their difference is less sure.", "r²SCAN": 0.007, "PBEsol": 0.007, "LAK": 0.008}, {"member": "S", "note": "The clean boundary has 0.41 fΩ m² in r²SCAN. In r²SCAN and PBEsol and LAK this cell or the clean one lacks the second, refined self-consistent run, so their difference is less sure.", "r²SCAN": 0.049, "PBEsol": 0.049, "LAK": 0.049}, {"member": "Si", "note": "The clean boundary has 0.41 fΩ m² in r²SCAN. In r²SCAN and PBEsol and LAK this cell or the clean one lacks the second, refined self-consistent run, so their difference is less sure.", "r²SCAN": 0.013, "PBEsol": 0.013, "LAK": 0.014}, {"member": "Sn", "note": "The clean boundary has 0.41 fΩ m² in r²SCAN. In r²SCAN and PBEsol and LAK this cell or the clean one lacks the second, refined self-consistent run, so their difference is less sure.", "r²SCAN": 0.049, "PBEsol": 0.05, "LAK": 0.048}, {"member": "Ta", "note": "The clean boundary has 0.41 fΩ m² in r²SCAN. In r²SCAN and PBEsol and LAK this cell or the clean one lacks the second, refined self-consistent run, so their difference is less sure.", "r²SCAN": 0.039, "PBEsol": 0.04, "LAK": 0.038}, {"member": "Ti", "note": "The clean boundary has 0.41 fΩ m² in r²SCAN. In r²SCAN and PBEsol and LAK this cell or the clean one lacks the second, refined self-consistent run, so their difference is less sure.", "r²SCAN": 0.041, "PBEsol": 0.042, "LAK": 0.039}, {"member": "W", "note": "The clean boundary has 0.41 fΩ m² in r²SCAN. In r²SCAN and PBEsol and LAK this cell or the clean one lacks the second, refined self-consistent run, so their difference is less sure.", "r²SCAN": 0.022, "PBEsol": 0.023, "LAK": 0.023}, {"member": "Zn", "note": "The clean boundary has 0.41 fΩ m² in r²SCAN. In r²SCAN and PBEsol and LAK this cell or the clean one lacks the second, refined self-consistent run, so their difference is less sure.", "r²SCAN": 0.046, "PBEsol": 0.047, "LAK": 0.045}], "agreement": {"margin": 0.012, "PBEsol against r²SCAN": {"on_each_member's_sign": {"agree": 18, "disagree": 0, "too_close_to_tell": 6}, "on_each_pair's_order": {"agree": 174, "disagree": 0, "too_close_to_tell": 102}, "mean_difference": -0.000333, "mean_absolute_difference_as_percent_of_the_mean_size": 4.1, "mean_absolute_difference_in_changes_between_members_as_percent_of_their_mean_size": 9.9}, "LAK against r²SCAN": {"on_each_member's_sign": {"agree": 17, "disagree": 0, "too_close_to_tell": 4}, "on_each_pair's_order": {"agree": 132, "disagree": 0, "too_close_to_tell": 78}, "mean_difference": 0.000429, "mean_absolute_difference_as_percent_of_the_mean_size": 3.7, "mean_absolute_difference_in_changes_between_members_as_percent_of_their_mean_size": 7.4}, "LDA against r²SCAN": {"on_each_member's_sign": {"agree": 1, "disagree": 0, "too_close_to_tell": 2}, "on_each_pair's_order": {"agree": 2, "disagree": 0, "too_close_to_tell": 1}, "mean_difference": -0.007, "mean_absolute_difference_as_percent_of_the_mean_size": 31.3, "mean_absolute_difference_in_changes_between_members_as_percent_of_their_mean_size": 18.4}}}, {"quantity": "the added specific resistance at 3.26 guests per nm², in fΩ m²", "methods_and_checks": [{"for": ["Ag", "Al", "B", "C", "Cl", "Cu", "F", "H", "Mg", "Mo", "N", "O", "P", "Ru", "S", "Si", "Sn", "Ta", "Ti", "W", "Zn"], "about": "Landauer transmission from plane-wave DFT, in r²SCAN, PBEsol and LAK (the meta-GGA of Lebeda, Aschebrock and Kümmel), across one flat, ordered boundary that r²SCAN relaxed from potentials' proposals. The resistance leaves out the perfect crystals' ballistic one. We found no usable measurement of what a known amount of an impurity adds to a boundary's resistance. On elemental metals' clean boundaries this method missed its lab check, as in earlier studies, since real polycrystals resisted up to several times as much. The guests are an ordered array, relaxed from the lowest site that a dilute search found."}, {"for": ["Co", "Mn", "Ni"], "about": "The resistance leaves out the perfect crystals' ballistic one. We found no usable measurement of what a known amount of an impurity adds to a boundary's resistance. On elemental metals' clean boundaries this method missed its lab check, as in earlier studies, since real polycrystals resisted up to several times as much. The guests are an ordered array, relaxed from the lowest site that a dilute search found."}], "members": [{"member": "Ag", "note": "The clean boundary has 0.41 fΩ m² in r²SCAN. In r²SCAN and PBEsol and LAK this cell or the clean one lacks the second, refined self-consistent run, so their difference is less sure.", "r²SCAN": 0.161, "PBEsol": 0.159, "LAK": 0.158}, {"member": "Al", "note": "The clean boundary has 0.41 fΩ m² in r²SCAN. In r²SCAN and PBEsol and LAK this cell or the clean one lacks the second, refined self-consistent run, so their difference is less sure.", "r²SCAN": 0.045, "PBEsol": 0.046, "LAK": 0.045}, {"member": "B", "note": "The clean boundary has 0.41 fΩ m² in r²SCAN. In r²SCAN and PBEsol and LAK this cell or the clean one lacks the second, refined self-consistent run, so their difference is less sure.", "r²SCAN": 0.105, "PBEsol": 0.103, "LAK": 0.105}, {"member": "C", "note": "The clean boundary has 0.41 fΩ m² in r²SCAN. In r²SCAN and PBEsol and LAK this cell or the clean one lacks the second, refined self-consistent run, so their difference is less sure.", "r²SCAN": 0.129, "PBEsol": 0.128, "LAK": 0.129}, {"member": "Cl", "note": "The clean boundary has 0.41 fΩ m² in r²SCAN. From its start at the searched site the grains slid by 0.0 Å, and neighbours' distances changed by up to 0.8 Å. So the boundary has changed its form, and the added resistance includes that. In r²SCAN and PBEsol and LAK this cell or the clean one lacks the second, refined self-consistent run, so their difference is less sure. An atom moved by 0.2 Å in the last relaxation, so this form differs from the bicrystal's.", "r²SCAN": 0.112, "PBEsol": 0.11, "LAK": 0.115}, {"member": "Co", "r²SCAN": 0.064, "PBEsol": 0.037, "LDA": 0.031}, {"member": "Cu", "note": "The clean boundary has 0.41 fΩ m² in r²SCAN. In r²SCAN and PBEsol and LAK this cell or the clean one lacks the second, refined self-consistent run, so their difference is less sure.", "r²SCAN": 0.047, "PBEsol": 0.047, "LAK": 0.048}, {"member": "F", "note": "The clean boundary has 0.41 fΩ m² in r²SCAN. From its start at the searched site the grains slid by 0.0 Å, and neighbours' distances changed by up to 1.4 Å. So the boundary has changed its form, and the added resistance includes that. In r²SCAN and PBEsol and LAK this cell or the clean one lacks the second, refined self-consistent run, so their difference is less sure.", "r²SCAN": 0.094, "PBEsol": 0.087, "LAK": 0.098}, {"member": "H", "note": "The clean boundary has 0.41 fΩ m² in r²SCAN. In r²SCAN and PBEsol and LAK this cell or the clean one lacks the second, refined self-consistent run, so their difference is less sure. An atom moved by 1.3 Å in the last relaxation, so this form differs from the bicrystal's.", "r²SCAN": 0.031, "PBEsol": 0.032, "LAK": 0.028}, {"member": "Mg", "note": "The clean boundary has 0.41 fΩ m² in r²SCAN. In r²SCAN and PBEsol and LAK this cell or the clean one lacks the second, refined self-consistent run, so their difference is less sure.", "r²SCAN": 0.197, "PBEsol": 0.198, "LAK": 0.193}, {"member": "Mn", "r²SCAN": 0.163, "PBEsol": 0.138, "LDA": 0.129}, {"member": "Mo", "note": "The clean boundary has 0.41 fΩ m² in r²SCAN. In r²SCAN and PBEsol and LAK this cell or the clean one lacks the second, refined self-consistent run, so their difference is less sure.", "r²SCAN": 0.074, "PBEsol": 0.075, "LAK": 0.075}, {"member": "N", "note": "The clean boundary has 0.41 fΩ m² in r²SCAN. In r²SCAN and PBEsol and LAK this cell or the clean one lacks the second, refined self-consistent run, so their difference is less sure.", "r²SCAN": 0.163, "PBEsol": 0.169, "LAK": 0.154}, {"member": "Ni", "r²SCAN": 0.021, "PBEsol": 0.003, "LDA": 0.003}, {"member": "O", "note": "The clean boundary has 0.41 fΩ m² in r²SCAN. In r²SCAN and PBEsol and LAK this cell or the clean one lacks the second, refined self-consistent run, so their difference is less sure.", "r²SCAN": 0.161, "PBEsol": 0.162, "LAK": 0.156}, {"member": "P", "note": "The clean boundary has 0.41 fΩ m² in r²SCAN. From its start at the searched site the grains slid by 0.5 Å, and neighbours' distances changed by up to 0.4 Å. So the boundary has changed its form, and the added resistance includes that. In r²SCAN and PBEsol and LAK this cell or the clean one lacks the second, refined self-consistent run, so their difference is less sure.", "r²SCAN": 0.142, "PBEsol": 0.138, "LAK": 0.148}, {"member": "Ru", "note": "The clean boundary has 0.41 fΩ m² in r²SCAN. In r²SCAN and PBEsol and LAK this cell or the clean one lacks the second, refined self-consistent run, so their difference is less sure.", "r²SCAN": 0.033, "PBEsol": 0.033, "LAK": 0.032}, {"member": "S", "note": "The clean boundary has 0.41 fΩ m² in r²SCAN. From its start at the searched site the grains slid by 0.4 Å, and neighbours' distances changed by up to 0.4 Å. So the boundary has changed its form, and the added resistance includes that. In r²SCAN and PBEsol and LAK this cell or the clean one lacks the second, refined self-consistent run, so their difference is less sure.", "r²SCAN": 0.133, "PBEsol": 0.126, "LAK": 0.141}, {"member": "Si", "note": "The clean boundary has 0.41 fΩ m² in r²SCAN. In r²SCAN and PBEsol and LAK this cell or the clean one lacks the second, refined self-consistent run, so their difference is less sure.", "r²SCAN": 0.051, "PBEsol": 0.049, "LAK": 0.052}, {"member": "Sn", "note": "The clean boundary has 0.41 fΩ m² in r²SCAN. In r²SCAN and PBEsol and LAK this cell or the clean one lacks the second, refined self-consistent run, so their difference is less sure.", "r²SCAN": 0.177, "PBEsol": 0.183, "LAK": 0.168}, {"member": "Ta", "note": "The clean boundary has 0.41 fΩ m² in r²SCAN. In r²SCAN and PBEsol and LAK this cell or the clean one lacks the second, refined self-consistent run, so their difference is less sure.", "r²SCAN": 0.139, "PBEsol": 0.14, "LAK": 0.136}, {"member": "Ti", "note": "The clean boundary has 0.41 fΩ m² in r²SCAN. In r²SCAN and PBEsol and LAK this cell or the clean one lacks the second, refined self-consistent run, so their difference is less sure.", "r²SCAN": 0.141, "PBEsol": 0.143, "LAK": 0.138}, {"member": "W", "note": "The clean boundary has 0.41 fΩ m² in r²SCAN. In r²SCAN and PBEsol and LAK this cell or the clean one lacks the second, refined self-consistent run, so their difference is less sure.", "r²SCAN": 0.101, "PBEsol": 0.101, "LAK": 0.103}, {"member": "Zn", "note": "The clean boundary has 0.41 fΩ m² in r²SCAN. In r²SCAN and PBEsol and LAK this cell or the clean one lacks the second, refined self-consistent run, so their difference is less sure.", "r²SCAN": 0.181, "PBEsol": 0.181, "LAK": 0.18}], "agreement": {"margin": 0.012, "PBEsol against r²SCAN": {"on_each_member's_sign": {"agree": 23, "disagree": 0, "too_close_to_tell": 1}, "on_each_pair's_order": {"agree": 234, "disagree": 0, "too_close_to_tell": 42}, "mean_difference": -0.00321, "mean_absolute_difference_as_percent_of_the_mean_size": 4.4, "mean_absolute_difference_in_changes_between_members_as_percent_of_their_mean_size": 12.7}, "LAK against r²SCAN": {"on_each_member's_sign": {"agree": 21, "disagree": 0}, "on_each_pair's_order": {"agree": 182, "disagree": 0, "too_close_to_tell": 28}, "mean_difference": -0.000714, "mean_absolute_difference_as_percent_of_the_mean_size": 2.8, "mean_absolute_difference_in_changes_between_members_as_percent_of_their_mean_size": 8.0}, "LDA against r²SCAN": {"on_each_member's_sign": {"agree": 2, "disagree": 0, "too_close_to_tell": 1}, "on_each_pair's_order": {"agree": 3, "disagree": 0}, "mean_difference": -0.0283, "mean_absolute_difference_as_percent_of_the_mean_size": 34.3, "mean_absolute_difference_in_changes_between_members_as_percent_of_their_mean_size": 11.3}}}]}